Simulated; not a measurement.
{"formula": "K2OsCOBr5", "space_group": "Pnma", "property": "surface energy and band edges", "of": {"face": "(0 1 1)", "termination": "O, with KBr at 0.17 Å beneath it as cut"}, "method": {"name": "r²SCAN+rVV10 on a slab, with HSE06 for the band edges that are marked so", "program": "dft", "known_error": "Magnets with a gap are untested, and on ten faces of other crystals ionisation energies were on average 0.8 eV too low in r²SCAN and 0.4 eV off in HSE06, and up to 1.7 and 1.1 too low."}, "notes": ["The slab was started in the crystal's magnetic order, and no other was tried at the face.", "The moments are sizes, for each element's outermost atoms, however deep those lie. Each is within a sphere whose radius is about 0.4 of its atom's shortest bond, so a change in that bond at the face changes the value by that alone.", "The cut breaks 11.1 K–Br (3.45 to 3.80 Å) bonds per nm², for the two new faces together.", "The slab's atoms weren't shaken in DFT, so any distortion that orders the orbitals at the face may have been missed. In our tests with a U on six faces whose ions have a choice of orbitals, shaking lowered two surface energies, by 12 and 23%.", "The slab is bare and stoichiometric. A learned potential (PET-OMat) chose its cut and starting positions, from which r²SCAN+rVV10 relaxed it, with its middle held. A reconstruction may have been missed.", "The remaining notes are on the crystal's structure and ground state.", "A measured crystal that otherwise matches it is reported with a distortion to a lower symmetry, which the calculated one lacks.", "Without a U, the gap in r²SCAN+rVV10 of a compound with moments on an open d shell can be several times too narrow.", "With spin–orbit coupling a gap in r²SCAN+rVV10 is usually too narrow, so it needn't be nearer the real one than the gap without.", "The magnetic orders were compared without spin–orbit coupling, which is strong on Os, and can change which is lowest.", "r²SCAN+rVV10 can choose the wrong magnetic order, or give one to a crystal that really has none."], "caution": "The crystal's structure or ground state is in some doubt; see the notes after the results.", "structure": {"cell": {"a": 13.989, "b": 10.606, "c": 7.234}, "sites": [["K", "8d", 0.1423, 0.001, 0.1715], ["Os", "4c", 0.1135, 0.25, 0.6854], ["C", "4c", 0.0185, 0.25, 0.513], ["O", "4c", 0.4637, 0.25, 0.1063], ["Br", "4c", 0.0041, 0.25, 0.9623], ["Br", "4c", 0.2322, 0.25, 0.4251], ["Br", "4c", 0.2586, 0.25, 0.9112], ["Br", "8d", 0.1141, 0.014, 0.6941]], "relaxed_in": "r²SCAN+rVV10", "starting_structure": "a measured one from the Crystallography Open Database", "slab": {"atoms": 120, "thickness_A": 17.9, "surface_cell": {"a": 12.84, "b": 13.99, "gamma": 90.0}}}, "values": {"surface_energy_J_per_m2": 0.14, "ionisation_energy_eV": 6.07, "electron_affinity_eV": 5.09, "ionisation_energy_hse06_eV": 6.61, "electron_affinity_hse06_eV": 4.63, "gap_at_face_eV": 0.98, "tensile_surface_stress_averaged_over_directions_N_per_m": 0.2, "outer_atoms_move_out_from_slab_middle_A": {"O": 0.33}, "moment_within_spheres_of_topmost_atoms_μB": {"Os": 0.43}, "their_moment_within_spheres_in_the_crystal_μB": {"Os": 0.42}}, "ground_state": {"method": "r²SCAN+rVV10", "program": "dft", "energy_above_hull_meV_per_atom": 0, "magnetic_order": "antiferromagnetic"}, "notes_on_the_results": {"notes": ["The values leave out spin–orbit coupling, which takes the crystal's gap from 0.98 to 0.83 eV, and can move both band edges.", "The remaining notes are on the crystal's structure and ground state.", "The crystal's relaxation began in space group Pna2_1 with 40 atoms in the primitive cell, and ended within 0.03 Å of the higher symmetry of space group Pnma.", "The ground state's band edges weren't searched for again with spin–orbit coupling, so its gap with that may be too wide."]}, "run_times": {"this_property": ["The learned potential PET-OMat, first guess at the structure, which DFT may not use (40 atoms): 13 s on 4 vCPUs (AMD EPYC).", "The learned potential PET-OMat, screening and relaxations of candidate slabs, 4 runs: from 3.9 min (at most 96 atoms, 1 face) to 14 min (at most 96 atoms, 8 faces) on 16 vCPUs (AMD EPYC), summing to 34 min.", "r²SCAN+rVV10 relaxation in a fixed cell, 6 runs (spin-polarised, cell with vacuum): from 2.1 min (40 atoms, 12 k-points, 6 steps) to 9.2 min (120 atoms, 6 k-points, 7 steps) on 16 vCPUs (AMD EPYC), summing to 28 min.", "r²SCAN+rVV10 single point, 12 runs (spin-polarised): from 40 s (40 atoms, 36 k-points) to 6.0 min (120 atoms, 9 k-points, cell with vacuum) on 16 vCPUs, summing to 25 min.", "r²SCAN+rVV10 single point with band energies, 5 runs (spin-polarised): from 16 s (40 atoms, 8 k-points, bands at 1 k-point) to 8.9 min (120 atoms, 9 k-points, bands at 14 k-points, cell with vacuum) on 16 vCPUs (AMD EPYC), summing to 23 min.", "HSE06 single point with band energies (40 atoms, 4 k-points, bands at 2 k-points, spin-polarised): 82 s on 32 vCPUs (Intel Xeon).", "HSE06 single point, 3 runs (spin-polarised, cell with vacuum): from 3.9 min (40 atoms, 6 k-points) to 16 min (80 atoms, 4 k-points) on 16 vCPUs (AMD EPYC), summing to 29 min.", "Together these used 38 vCPU-hours.", "These runs were for 3 cuts of its faces together."]}}